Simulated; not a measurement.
{"formula": "Zn3GaAlSe6", "space_group": "R3", "property": "point defect", "of": {"defect": "F on Se's site", "site": ["Se", "3a", 0, 0, 0.6261]}, "method": {"name": "r²SCAN supercell at one k-point, searched from several starting structures in PBEsol, corrected for its size, and set against HSE06's band edges", "program": "VASP 6.6.1, with our DFT code for the band edges and the permittivity, and pydefect 0.10.1 for the correction"}, "notes": ["F₂ is taken as no richer than at 1000 K and 1 bar, and all else is at 0 K.", "The remaining notes are on the crystal's structure and ground state.", "The gap in r²SCAN is typically 20 to 30% too narrow, by our tests."], "caution": "Some of these results are doubtful; see the notes after them.", "values": {"host_band_gap_eV": 2.58, "stable_charges": [1, -1], "further_charges_may_be_stable": true, "transition_levels": [{"charges": "+1/-1", "above_valence_band_eV": 2.4, "below_conduction_band_eV": 0.19}], "formation_energy_with_fermi_level_at_valence_band_top_eV": {"+1": 0.53, "-1": 5.32}, "formation_energy_with_fermi_level_in_mid_gap_eV": 1.82, "growth_for_these_energies": {"favours_the_defect": "most", "chemical_potentials_from_elements_at_0_K_eV": {"F": -4.75, "Se": -0.93}, "in_equilibrium_with": ["the phases into which the crystal would decompose, in its place", "solid ZnSe from the Materials Project", "solid ZnAl₂Se₄ from the Materials Project", "solid ZnGa₂Se₄ from the Materials Project", "solid AlF₃ from the Materials Project", "solid GaSe from the Materials Project"]}}, "structure": {"cell": {"a": 6.867, "c": 19.354}, "sites": [["Zn", "9b", 0.0057, 0.3154, 0], ["Ga", "3a", 0, 0, 0.1647], ["Al", "3a", 0, 0, 0.5006], ["Se", "3a", 0, 0, 0.2907], ["Se", "3a", 0, 0, 0.6261], ["Se", "3a", 0, 0, 0.9478], ["Se", "9b", 0.0005, 0.3363, 0.127]], "relaxed_in": "r²SCAN", "starting_structure": "a calculated one, made by putting other elements into a structure from the Materials Project or the Crystallography Open Database and relaxing it with the learned potential PET-OMat"}, "ground_state": {"method": "r²SCAN", "program": "our DFT code", "energy_above_hull_meV_per_atom": 22, "magnetic_order": "none"}, "notes_on_the_results": {"notes": ["Charges from +1 to −1 were calculated, in a supercell of 55 atoms whose images lie 10.2 Å apart. There, at one mean-value k-point, away from Γ, VASP relaxed 13 defect structures with PBEsol, and then, with r²SCAN, the best at each charge that the defect held. A relaxation stops, often at its first step in the second functional, once it is predicted to gain under 4 meV more in the first or 8 meV in the second, and that gain is counted. One that runs out of steps may have up to 50 meV left. The size correction (after Kumagai and Oba) uses a static permittivity of 9.0 to 9.7 by axis. Of three sites it is on the one that is lowest at a charge of +1, by 0.15 and 0.91 eV in PBEsol. Its other charges were started only there, and on another site its levels may differ. Of the four sites that Se has, only three were calculated.", "Aligned by the mean electrostatic potential, HSE06's valence-band top lies 0.32 eV below r²SCAN's, and its conduction-band bottom 0.18 eV above r²SCAN's, whose gap is 2.09 eV with the supercell's settings. Unless it is said below, a deep level stays put while those edges move, so its depth changes by that edge's shift.", "The level (+1/−1) takes more than one electron at once, but there the charge 0 lies 0.02 eV higher with its electron self-trapped (and its self-interaction taken out), so near that a negative U isn't shown.", "At a charge of +1, it has 1 Al at 1.69 Å, where Se had 1 Al at 2.43 Å and 3 Zn at 2.52 Å (of which 3 Zn are now 3.28 to 3.40 Å away), and lies 0.8 Å off the site. At a charge of −1, it has 1 Al at 1.77 Å and 2 Zn at 2.56 to 2.68 Å, where Se had 1 Al at 2.43 Å and 3 Zn at 2.52 Å (of which 1 Zn is now 3.18 Å away), and lies 1.3 Å off the site, and one Zn atom has moved 1.0 Å off its site.", "These energies put the crystal 22 meV per atom above its competing phases of other formulas, which is within the functional's error, so it is taken as level with them, which narrows the chemical potentials' range or fixes them.", "The following capture's numbers are only for information, and aren't settled, since one of its two states is never stable. At a charge of 0 the defect can capture a hole from the valence-band top, which frees 2.41 eV. The atoms then move, by 4.9 amu^½ Å in mass-weighted distance, and give 0.74 eV to phonons, so the emission peaks at 1.68 eV. Of that relaxation, 0.09 eV is the correction for the cell's size, mostly for the ions' polarisation beyond it. The motion and its forces are only those within the cell. By the forces that set off that motion, the phonons' mean energy is 22 meV, and so the Huang–Rhys factor is 34. That makes the band 0.30 eV wide at half its height in the cold, and 0.47 eV at 300 K. The two states' parabolas cross 0.95 eV up, which is the classical barrier to capture without light. Any error in HSE06's gap passes into these energies. This capture is at the level (+1/0), 2.41 eV above the valence-band top and 0.17 eV below the conduction-band bottom. That isn't among the levels above, since the state at a charge of 0 misses being stable by 0.02 eV where it comes nearest. In that state the electron traps itself. 38% of its orbital is on one Ga, with 49% in all on four Se nearby. The Ga's 4 bonds to Se, of 2.42 to 2.45 Å, lengthen by between 0.15 and 0.22 Å.", "With the Fermi level at the valence-band top, the formation energy is 2.94 eV at a charge of 0. By these runs that charge is never stable.", "Only the nearest neighbours are listed, so longer bonds may be left out. HSE06 often makes so wide a gap too narrow, by a few tenths of an eV or, in the widest, by over 2 eV, so levels may lie further from one edge or both than is given, and one just inside the true gap may be missed. The edges' error also passes into the formation energies of charged states, and of those with a shallow or localised carrier."], "on_the_method": {"known_error": "Twenty donors' levels were 0.15 eV from measured ones on average, but the seven deeper than 0.1 eV were 0.4 off and the worst 1.4; formation energies were 0.5 eV off for Schottky and Frenkel pairs, nearly all in halides, and a like calculation of neutral oxygen vacancies was 0.8 eV off."}}, "run_times": {"this_property": ["Our DFT code, r²SCAN single point (11 atoms, 50 k-points): 6 s on 4 vCPUs (AMD EPYC).", "Our DFT code, HSE06 single point with band energies (11 atoms, 50 k-points, bands at 2 k-points): 2.1 min on 16 vCPUs (Intel Xeon).", "Our DFT code, r²SCAN single point with band energies (11 atoms, 81 k-points, bands at 4 k-points): 8 s on 4 vCPUs (AMD EPYC).", "Our DFT code, r²SCAN DFPT Γ-point phonons, permittivity and Born charges with their ground state (11 atoms, 4×4×4 k-mesh, further k-points of its own for the field's response): 84 s on 16 vCPUs (AMD EPYC).", "pydefect, finite-size charge corrections, 17 runs: 2 to 3 s each on 4 vCPUs, summing to 37 s.", "Its runs, timed or not, include those on the perfect crystal, and any on an element, but not those behind its hull of competing phases."]}}